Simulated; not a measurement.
{"formula": "Li2In2SiS6", "space_group": "Cc", "property": "a U for most anions' p and metals' d shells, and the gap", "method": {"name": "ACBN0, starting from the crystal as relaxed in r²SCAN", "program": "Octopus 16.4; Quantum ESPRESSO 7.5", "run_in": "PBEsol+U by ACBN0", "as_run": ["Octopus calculated a U, less its J, for each shell below, from its own orbitals and occupations by ACBN0, self-consistently in PBEsol, without spin or spin–orbit coupling and with no atom moved."], "by_quantity": ["band gap: PBEsol with ACBN0's U's"], "in_general": "ACBN0 gives most anions' p shells and most metals' filled or filling d shells a U, from their Hartree–Fock energy, self-consistently in PBEsol without spin–orbit coupling. Its orbitals aren't orthogonalised, which can change gaps by 1 eV. A magnet starts from its ground state's order, and its orbitals' states aren't searched. On 67 crystals, four magnetic, our tests missed measured gaps by 0.5 eV on average, and by up to 2.4. Octopus calculates the U's and the bands, and Quantum ESPRESSO checks the gap with the same U's. Our own scripts read the gaps from them."}, "notes": ["Octopus calculated a U, less its J, for each shell below, from its own orbitals and occupations by ACBN0, self-consistently in PBEsol, without spin or spin–orbit coupling and with no atom moved.", "The band edges were sought on the k-mesh, and at the ground state's own edges and nearest valleys."], "structure": {"cell": {"a": 12.17, "b": 7.077, "c": 12.15, "beta": 110.04}, "sites": [["Li", "4a", 0, 0.101, 0], ["Li", "4a", 0.2082, 0.2937, 0.6599], ["In", "4a", 0.0218, 0.4022, 0.3093], ["In", "4a", 0.344, 0.0694, 0.0046], ["Si", "4a", 0.2741, 0.2322, 0.2483], ["S", "4a", 0.0159, 0.2545, 0.4916], ["S", "4a", 0.2007, 0.2563, 0.0638], ["S", "4a", 0.2065, 0.0142, 0.7998], ["S", "4a", 0.2259, 0.4768, 0.3226], ["S", "4a", 0.3953, 0.2293, 0.6189], ["S", "4a", 0.4587, 0.2428, 0.3046]], "relaxed_in": "r²SCAN", "starting_structure": "a measured one from the Crystallography Open Database"}, "values": {"band_gap_by_ACBN0_in_eV": 3.33, "mean_U_of_the_most_electronegative_anion's_p_shell_by_ACBN0_in_eV": 5.1}, "notes_on_the_results": {"notes": ["Hubbard U: In1 4d 15.96, In2 4d 15.96, S1 3p 5.33, S2 3p 4.99, S3 3p 5.01, S4 3p 5.00, S5 3p 5.28 and S6 3p 4.95 eV. No other shell gets one. A state counts towards a U by its share on that shell, so the U is smaller, often by half, where the shell's band mixes with another.", "Band gap: those U's give 3.33 eV (Quantum ESPRESSO, which checks it, gives 3.36 eV). It is direct. In plain PBEsol, on the same structure, the gap is 2.08 eV."]}, "run_times": {"this_calculation": ["Octopus, PBEsol ACBN0 self-consistent DFT+U ground state with a second run without U (22 atoms, 2×2×2 k-mesh, 72×42×42 real-space grid): 52 min on 16 vCPUs (AMD EPYC)."]}}